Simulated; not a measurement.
{"formula": "Sc3RhPtGa3Ge", "space_group": "P-6", "property": "optical response and colour of a metal", "method": {"name": "r²SCAN", "program": "dft", "known_error": "In our tests on 21 metals, its reflectance near 633 nm missed the measured one by 4 percentage points in the median, but by 19 to 28 in copper, TiN and AuAl₂, and in an earlier test by 38 in VN."}, "notes": ["The spectrum is that of independent particles, without local fields or spin–orbit coupling. The free electrons' damping isn't calculated, but taken as 0.1 eV. The transitions between bands are smeared by 0.1 eV, and their lifetimes, which would smooth peaks and dips, are left out.", "A reflectance is a flat surface's at normal incidence, and the colour is that of its mirror reflection in daylight. They and ε are means over polarisations. The film is free-standing and has that mean ε, and the sunlight is AM1.5G. The sphere is far smaller than the wavelength, and a value for a range is a mean over photon energy. The dip is the lowest clear local minimum from 390 to 750 nm, and its place is only rough.", "The lowest plasmon is taken as the first energy at which ε₁ rises through zero with an ε₂ under 2, or under 5 if that zero is sharp. The strongest peak of energy loss can lie far higher. Over 8 eV ε₁ often grazes zero, so the plasmon can be many eV wide, and another zero could have counted. Its energy hasn't been tested against measurement."], "values": {"unscreened_plasma_energy_of_free_electrons_eV": 3.48, "least_unscreened_plasma_energy_over_polarisations_eV": 2.73, "polarisation_of_plasmon_and_onset": "along c", "lowest_plasmon_eV": 15.0, "interband_onset_eV": null, "reflectance_percent": {"450 nm": 49, "550 nm": 52, "633 nm": 53, "650 nm": 53}, "permittivity_at_633_nm": {"ε1": 4.4, "ε2": 22}, "dip_in_reflectance": {"wavelength_nm": 420, "reflectance_percent": 45}, "interband_ε2": {"0.5 eV": 26, "0.75 eV": 26, "1 eV": 28, "1.25 eV": 20, "1.5 eV": 25, "2 eV": 22, "3 eV": 15, "5 eV": 7.9}, "colour_CIELAB": {"L*": 77, "a*": 0, "b*": 3, "C*": 3}, "sunlight_absorbed_by_an_opaque_piece_percent": 47, "daylight_through_a_10_nm_film_percent": 22, "width_of_hyperbolic_range_eV": 0.0, "absorption_of_a_small_sphere_in_water_um2_per_um3": {"400 to 700 nm": 13, "700 to 1350 nm": 4.5}, "mean_interband_ε2_from_800_to_2500_nm": 24}, "structure": {"cell": {"a": 6.867, "c": 3.82}, "sites": [["Sc", "3j", 0.0041, 0.4128, 0], ["Rh", "1a", 0, 0, 0], ["Pt", "1d", "1/3", "2/3", 0.5], ["Ga", "3k", 0.0112, 0.7572, 0.5], ["Ge", "1f", "2/3", "1/3", 0.5]], "relaxed_in": "r²SCAN", "starting_structure": "a calculated one from the Open Quantum Materials Database"}, "ground_state": {"method": "r²SCAN", "program": "dft", "energy_above_hull_meV_per_atom": 0, "magnetic_order": "none"}, "notes_on_the_results": {"notes": ["The free electrons' plasma energy is 3.48 eV (2.7 across c and 4.6 along c). The plasmon is given for light polarised along c, where the crystal conducts best. That polarisation's ε₁ first rises through zero at 0.89 eV, but with an ε₂ of 15 that is too damped to count as a plasmon. The lowest zero that is sharp, or has little loss, is the plasmon at 15.00 eV.", "Up to 8 eV, the mean ε₂ of the transitions between bands has local peaks of 32 at 0.9 eV and 28 at 1.7 eV. For light polarised along c, the ε₂ of the transitions between bands is already over 1 at 0.3 eV, the lowest energy that is looked at, so no onset is given. A clear window, in which it stays under 1 just above the plasmon, is looked for only where the plasmon lies under 5 eV.", "At 633 nm, depending on the polarisation, it reflects 53% across c and 51% along c, a contrast of 2 points.", "The absorption of a small sphere of it in water has no strong, clear peak between 0.5 and 5 eV, but rises to 67 μm² per μm³ by 5 eV. The sphere's plasmon needs ε₁ near −3.5 and a small ε₂.", "From 3.12 eV to 3.70 eV, ε₁ is negative for one polarisation and positive for another, and that is the widest of several such stretches. But to count as hyperbolic it has to be larger in size than ε₂ in both, and no such range is 0.05 eV wide. Within that stretch it comes nearest at 3.32 eV, where ε is 3.1 + 16i across c and −2.6 + 14i along c."]}, "run_times": {"this_property": ["r²SCAN single point with independent-particle optics (9 atoms, 539 k-points, 72 empty bands): 52 min on 4 vCPUs (AMD EPYC)."]}}